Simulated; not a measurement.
{"formula": "WMo3", "space_group": "Pm-3n", "property": "Bader charges", "method": {"name": "r²SCAN, with Bader's analysis of the density", "program": "our DFT code", "known_error": "In our tests on over 100 crystals, our DFT code's and VASP's mean charges of an element differed by 0.01 e in the median, and by about 0.3 e at most, in perchlorates, where our DFT code's match a calculation with all the electrons."}, "notes": ["A Bader charge is not an oxidation state: in a salt it's usually smaller, and in an alloy it also counts how the atoms share the space.", "Our own script averages the atoms' charges, and gives any maximum of the density on a bond between two like atoms of a non-metal or metalloid to those atoms.", "Electrons between the atoms, as in an electride, count as an atom's unless the density has a maximum there.", "The values leave out spin–orbit coupling."], "caution": "The crystal's structure or ground state is in some doubt; see the notes after the results.", "structure": {"cell": {"a": 5.034}, "sites": [["W", "2a", 0, 0, 0], ["Mo", "6c", 0.25, 0, 0.5]], "relaxed_in": "r²SCAN", "starting_structure": "a calculated one from the Alexandria database"}, "values": {"mean_charges_e": {"W": -0.41, "Mo": 0.14}, "mean_basin_volumes_Å3": {"W": 17.7, "Mo": 15.3}}, "ground_state": {"method": "r²SCAN", "program": "our DFT code", "energy_above_hull_meV_per_atom": 105, "magnetic_order": "none"}, "notes_on_the_results": {"notes": ["The remaining notes are on the crystal's structure and ground state.", "Another structure of this formula, one from OQMD in space group Fm-3m, lies 104 meV per atom below the crystal."]}, "run_times": {"this_property": ["Our DFT code, r²SCAN single point with Bader charges (8 atoms, 686 k-points): 27 s on 4 vCPUs (AMD EPYC)."]}}